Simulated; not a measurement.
{"formula": "KU(PO4)2", "space_group": "R-3", "property": "electric field gradients and quadrupole couplings", "method": {"name": "r²SCAN+U (U = 1 eV on uranium)", "program": "dft", "known_error": "In our tests on 74 crystals, none a known magnet or with a U, 83 quadrupole couplings lay typically 10% from the measured ones, but small ones can be far off, and in four salts with nearly degenerate d orbitals Fe's Mössbauer splittings were mostly 1.6 to 3 times too large."}, "notes": ["The gradients are for atoms at rest. Vzz is the tensor's principal value of largest size. A coupling is the size of eQVzz/h, for the isotope's tabulated quadrupole moment Q (Stone, IAEA, INDC(NDS)-0833, 2021). A site's number counts its element's sites in the structure's order.", "Spin–orbit coupling is left out, which can move the gradients at and beside U. In our tests it moved some heavy elements' by next to nothing, and Bi's in Bi₂Se₃ by over half.", "The gradients are those of the magnetic state, whose order, uneven filling of the orbitals or slight distortion can give a site a gradient or an asymmetry that the structure's symmetry forbids. Where it makes a site's atoms differ, the largest is given. An NQR line leaves out the hyperfine field of that order, which would split it.", "The remaining notes are on the crystal's structure and ground state.", "The ground state's moments on uranium are the spins alone, without the orbital moments that spin–orbit coupling brings. The real moments on uranium, and their order, may be quite different, or they may vanish.", "In our tests on UO₂, CeO₂ and CeF₃, the gap in r²SCAN+U was about 1 to 3 eV too narrow (against the measured gaps in Chen and Kaltsoyannis, J. Phys. Chem. C 126, 11426, 2022; Lukens et al., Chemical Science, 2023; and Itoh et al., Journal of Luminescence, 2009).", "With spin–orbit coupling a gap in r²SCAN+U is usually too narrow, so it needn't be nearer the real one than the gap without.", "r²SCAN+U can choose the wrong magnetic order, or give one to a crystal that really has none."], "caution": "The crystal's structure or ground state is in some doubt; see the notes after the results.", "values": {"sites": {"K": {"Vzz_1e21_V_per_m2": 2.62, "asymmetry": 0.0, "Vzz_axis": "along c", "isotope": "39K", "quadrupole_coupling_size_MHz": 3.82, "highest_NQR_line_MHz": 1.91}, "U": {"Vzz_1e21_V_per_m2": null}, "P": {"Vzz_1e21_V_per_m2": -5.41, "asymmetry": 0.0}, "O1": {"Vzz_1e21_V_per_m2": 6.99, "asymmetry": 0.0, "isotope": "17O", "quadrupole_coupling_size_MHz": 4.33, "highest_NQR_line_MHz": 1.3}, "O2": {"Vzz_1e21_V_per_m2": 8.58, "asymmetry": 0.2, "isotope": "17O", "quadrupole_coupling_size_MHz": 5.31, "highest_NQR_line_MHz": 1.58}}}, "structure": {"cell": {"a": 5.09, "c": 24.52}, "sites": [["K", "3a", 0, 0, 0], ["U", "3b", 0, 0, 0.5], ["P", "6c", 0, 0, 0.2439], ["O", "6c", 0, 0, 0.304], ["O", "18f", 0.0363, 0.4002, 0.8853]], "relaxed_in": "r²SCAN+U (U = 1 eV on uranium)", "starting_structure": "a calculated one, made by putting other elements into a structure from the Materials Project or the Crystallography Open Database and relaxing it with the learned potential PET-OMat"}, "ground_state": {"method": "r²SCAN+U", "program": "dft", "energy_above_hull_meV_per_atom": 10, "magnetic_order": "ferromagnetic", "kind_of_order_is_decided_in_this_method": false}, "notes_on_the_results": {"notes": ["In 10²¹ V/m², Vzz comes out as −18.9 (asymmetry 0.00) at U. That isn't given as a value, since the f shell may be partly filled, and this calculation can't be relied on for which of its orbitals are filled.", "The remaining notes are on the crystal's structure and ground state.", "The magnetic order is undecided, since the lowest states are too close to rank with confidence.", "The electrons with a U may settle in several states, and this is the lowest that a search found in this cell."]}, "run_times": {"this_property": ["r²SCAN+U single point with electric field gradients (12 atoms, 242 k-points, spin-polarised): 9 s on 16 vCPUs (AMD EPYC)."]}}